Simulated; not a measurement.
{"formula": "Ba3PoSe2", "space_group": "P-3m1", "property": "relaxed structure and formation energy", "method": {"name": "r²SCAN+rVV10", "program": "our DFT code", "known_error": "On compounds with a large volume per atom in our tests, it missed measured formation enthalpies by 0.06 eV per atom and volumes by 1.7% on average."}, "notes": ["A learned potential took the relaxation's first steps, and DFT finished it. No distortion of lower symmetry was looked for, except any that an order of spins or orbitals brings, so the crystal may be unstable against one.", "The values with spin–orbit coupling rest on a further run, with no atom moved. All the others leave it out. In our tests on six compounds, our DFT code and VASP differed by 0.01 eV per atom on average in the coupling's effect on the formation energy.", "The hull is built from a list of measured and predicted phases of these elements, in the same method. Most of those were relaxed by a learned potential and then loosely by DFT, which in a few left the potential's cell as it was.", "Without spin–orbit coupling, which lowers free atoms of Tl, Pb, Bi and Po, the cohesive energy is too high.", "The density takes Po's mass number as 209.", "A label such as Ba1 counts that element's sites, in the structure's order.", "Our list of phases has no other structure of this formula, so none was compared.", "Nearly all the compounds of Po from which the hull is built are copies of like elements' compounds, so a missing competing phase is likelier than usual.", "Polonium has no stable isotope, so this crystal is radioactive.", "Without spin–orbit coupling, the gap in r²SCAN+rVV10 of a compound of Pb, Bi or Po can be far wider than the real one, as it is in PbTe and Bi₂Te₃.", "With spin–orbit coupling a gap in r²SCAN+rVV10 is usually too narrow, so it needn't be nearer the real one than the gap without."], "structure": {"cell": {"a": 4.789, "c": 11.789}, "sites": [["Ba", "1a", 0, 0, 0], ["Ba", "2d", "1/3", "2/3", 0.3155], ["Po", "1b", 0, 0, 0.5], ["Se", "2d", "1/3", "2/3", 0.842]], "relaxed_in": "r²SCAN+rVV10", "before_relaxation": {"source": "a guess, made by putting other elements into another crystal's structure, with its cell estimated from like compounds, by learned potentials and a fit to DFT's volumes", "space_group": "P-3m1", "cell": {"a": 4.815, "c": 11.829}, "sites": [["Ba", "1a", 0, 0, 0], ["Ba", "2d", "1/3", "2/3", 0.3163], ["Po", "1b", 0, 0, 0.5], ["Se", "2d", "1/3", "2/3", 0.8402]]}}, "values": {"formation_energy_eV_per_atom": -2.2, "energy_above_hull_meV_per_atom": 18, "cohesive_energy_eV_per_atom": 4.62, "band_gap_eV": 1.69, "gap_is_direct": false, "least_direct_gap_eV": 2.05, "density_g_per_cm3": 5.52, "volume_Å3_per_atom": 39.02, "magnetic_order": "none", "formation_energy_with_spin_orbit_eV_per_atom": -2.167, "band_gap_with_spin_orbit_eV": 1.09, "least_direct_gap_with_spin_orbit_eV": 1.65, "dimensions_of_bonding": 3, "is_polar": false, "nearest_neighbours_Å": {"Ba–Se": 3.33, "Ba–Po": 3.52}, "neighbours": {"Ba1": "6 Se at 3.33 Å [BaSe₆ octahedron]", "Ba2": "3 Se at 3.33 Å and 3 Po at 3.52 Å", "Po": "6 Ba at 3.52 Å [octahedron, angles 86 to 94°]", "Se": "6 Ba at 3.33 Å [SeBa₆ octahedron]"}, "lowest_mixture_of_other_formulas": [{"formula": "BaSe", "space_group": "Fm-3m", "share_of_atoms": 0.667, "formation_energy_eV_per_atom": -2.395, "structure_is_from": "the Materials Project"}, {"formula": "BaPo", "space_group": "Fm-3m", "share_of_atoms": 0.333, "formation_energy_eV_per_atom": -1.865, "structure_is_by_analogy": true}], "energy_above_that_mixture_meV_per_atom": 18}, "notes_on_the_results": {"notes": ["Through its 6 Se, Ba1 shares edges with 12 Ba, and corners with 6 Ba (Ba–Se–Ba 180°). Through its 3 Se, Ba2 shares edges with 3 Ba, and corners with 9 Ba (Ba–Se–Ba 92 to 180°). That count leaves out Po.", "The formation energy is relative to bcc Ba, simple cubic Po and trigonal Se.", "The relaxed crystal is itself among the listed phases, one built by analogy with a form of Ba₃TeSe₂.", "No moments survive from a start with parallel spins.", "The band gap is indirect, from Γ to M. The least direct gap lies at M."]}, "run_times": {"relaxation_and_ground_state": ["The learned potential PET-MAD, first guess at the structure, which DFT may not use (6 atoms): 14 s on 4 vCPUs (Intel Xeon).", "Our DFT code, r²SCAN+rVV10 single point, 2 runs (6 atoms): 13 s (36 k-points) and 34 s (50 k-points, spin-polarised) on 4 vCPUs (Intel Xeon).", "Our DFT code, r²SCAN+rVV10 relaxation (6 atoms, 50 k-points, 9 steps): 91 s on 4 vCPUs (Intel Xeon).", "Our DFT code, r²SCAN+rVV10 relaxation (6 atoms, 243 k-points, 3 steps): 19 s on 16 vCPUs (Intel Xeon).", "Our DFT code, r²SCAN+rVV10 single point with band energies, 2 runs (6 atoms, 50 k-points): 19 s (bands at 20 k-points) and 24 s (bands at 52 k-points) on 4 vCPUs (Intel Xeon).", "Our DFT code, r²SCAN+rVV10+SOC single point with band energies (6 atoms, 36 k-points, bands at 8 k-points): 74 s on 4 vCPUs (Intel Xeon).", "Our DFT code, r²SCAN+rVV10+SOC single point with band energies (6 atoms, 36 k-points, with a search for the band edges over many further k-points): 1.8 min on 16 vCPUs (Intel Xeon).", "Together these used 52 vCPU-minutes."]}}